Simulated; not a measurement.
{"formula": "Mn2CrO4", "space_group": "C2/c", "property": "band gap", "method": {"name": "HSE06, without phonons or spin–orbit coupling", "program": "dft", "known_error": "In our tests on 44 magnetic insulators of 3d metals, HSE06 missed the measured gap, mostly an edge of absorption, by 0.7 eV on average, and was usually too wide."}, "notes": ["HSE06's band edges were sought on its k-mesh, at points where the ground state's bands lie at or near their edges, and where its own levels pointed to a narrower gap. So a place that symmetry doesn't fix is usually taken from those bands, and is only rough.", "Excitations within a partly filled d shell can absorb light far below this gap.", "Coordinates of k are in the reciprocal axes of the conventional cell.", "The remaining notes are on the crystal's structure and ground state.", "r²SCAN+U can choose the wrong magnetic order, or give one to a crystal that really has none."], "structure": {"cell": {"a": 8.242, "b": 8.425, "c": 5.975, "beta": 132.25}, "sites": [["Mn", "4c", 0.25, 0.25, 0], ["Mn", "4e", 0, 0.3809, 0.25], ["Cr", "4a", 0, 0, 0], ["O", "8f", 0.0181, 0.2354, -0.001], ["O", "8f", 0.2201, 0.0154, 0.954]], "relaxed_in": "r²SCAN+U (U = 1.7 eV on Mn and 1 eV on Cr)", "starting_structure": "a calculated one from the Materials Project"}, "values": {"band_gap_eV": 2.62, "gap_type": "indirect", "valence_top_at": "near k = (0.47, 0, −0.18)", "conduction_bottom_at": "zone-boundary point k = (1, 0, −0.5)", "least_direct_gap_eV": 2.69, "least_direct_gap_at": "zone-boundary point k = (1, 0, −0.5)", "sizes_of_the_largest_moments_within_atomic_spheres_μB": {"Mn": 4.03, "Cr": 2.46}}, "ground_state": {"method": "r²SCAN+U", "program": "dft", "energy_above_hull_meV_per_atom": 7, "band_gap_eV": 1.29, "magnetic_order": "antiferromagnetic"}, "run_times": {"this_property": ["HSE06 single point with band energies (14 atoms, 48 k-points, bands at 4 k-points, spin-polarised): 56 s on 16 vCPUs (AMD EPYC)."]}}